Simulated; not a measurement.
{"formula": "ZnNiGeO4", "space_group": "P4_122", "property": "phonon spectrum", "method": {"name": "harmonic phonons by finite displacements in r²SCAN+U", "program": "The DFT code for the forces and phonopy 4.13 for the interpolation, with our own scripts for the force constants and sums", "known_error": "In our tests of r²SCAN on magnetic insulators, mostly with a U, the highest optical frequency at Γ, without any longitudinal shift, was typically 1% from the measured one and at worst 35% (17 crystals), and the entropy, which lacks the spins' part, up to 22% too low (4)."}, "notes": ["The force constants are from frozen waves at 6 distinct wavevectors, on a superlattice that is at least 11 Å across.", "The LO–TO splitting is from Born charges and ε∞ found by perturbation theory with PBEsol+U, on the crystal as relaxed in PBEsol+U, with a U of 6.2 eV on Ni, so the longitudinal modes and the highest frequency are less sure than the rest.", "The sums over the modes are given whether or not the crystal survives to each temperature, and leave out anharmonicity, thermal expansion and the spins' part.", "An instability between the calculated wavevectors could be missed, as could a weak one to a uniform strain.", "The Debye temperature is that of a Debye spectrum with the same mean frequency, and can lie far from the usual one, which rests on the sound waves.", "The dispersion's lines are in the reciprocal axes of the conventional cell, and run from Γ up to the wave that doubles the primitive cell. A point with * is interpolated, which is least sure for the lowest branches, and can make a real mode imaginary. At ζ = 0 the longitudinal modes have their shift for that direction.", "The remaining notes are on the crystal's structure and ground state.", "In our tests on oxides of divalent Mn or Ni, the gap in r²SCAN with a U was mostly too narrow, by up to 1.8 eV.", "r²SCAN+U can choose the wrong magnetic order, or give one to a crystal that really has none."], "structure": {"cell": {"a": 5.892, "c": 8.237}, "sites": [["Zn", "4c", 0.2478, 0.2478, 0.375], ["Ni", "4a", 0, 0.2507, 0], ["Ge", "4b", 0.5, 0.2463, 0], ["O", "8d", 0.033, 0.2677, 0.7501], ["O", "8d", 0.2684, 0.481, 0.9817]], "relaxed_in": "r²SCAN+U (U = 2.4 eV on Ni)", "starting_structure": "a calculated one from the Open Quantum Materials Database"}, "values": {"has_imaginary_modes": false, "highest_frequency_cm-1": 727, "optical_frequencies_at_gamma_cm-1": [126, 127, 128, 134, 161, 161, 167, 167, 167, 169, 170, 175, 175, 177, 177, 180, 180, 209, 209, 226, 229, 229, 235, 240, 266, 274, 276, 312, 312, 324, 324, 329, 334, 348, 348, 361, 365, 370, 393, 393, 393, 403, 403, 404, 405, 419, 432, 432, 432, 445, 454, 456, 456, 477, 505, 505, 513, 522, 532, 532, 539, 540, 543, 552, 557, 557, 560, 600, 600, 613, 616, 616, 619, 627, 659, 674, 674, 707, 707, 718, 727], "frequencies_at_zone_boundary_cm-1": {"Z": [79, 79, 79, 79, 127, 127, 147, 147, 152, 152, 161, 161, 176, 176, 178, 178, 182, 182, 187, 187, 195, 195, 199, 199, 233, 233, 256, 256, 301, 301, 311, 311, 319, 319, 341, 341, 343, 343, 374, 374, 384, 384, 387, 387, 399, 399, 418, 418, 433, 433, 440, 440, 448, 448, 468, 468, 487, 487, 511, 511, 530, 530, 536, 536, 557, 557, 561, 561, 562, 562, 603, 603, 607, 607, 636, 636, 669, 669, 670, 670, 710, 710, 721, 721], "X": [84, 90, 102, 119, 134, 138, 142, 146, 156, 158, 164, 164, 165, 175, 178, 181, 185, 185, 192, 199, 200, 202, 222, 232, 235, 241, 252, 278, 281, 290, 301, 306, 309, 310, 327, 348, 349, 357, 358, 374, 374, 379, 388, 388, 396, 398, 414, 416, 425, 433, 438, 446, 447, 449, 472, 484, 504, 510, 519, 521, 524, 530, 533, 535, 541, 543, 558, 561, 566, 573, 582, 594, 610, 630, 644, 644, 648, 652, 684, 695, 708, 709, 717, 720], "R": [94, 94, 97, 97, 126, 126, 128, 128, 155, 155, 160, 160, 172, 172, 179, 179, 195, 195, 215, 215, 218, 218, 233, 233, 238, 238, 248, 248, 272, 272, 304, 304, 310, 310, 335, 335, 353, 353, 375, 375, 380, 380, 387, 387, 395, 395, 409, 409, 433, 433, 443, 443, 451, 451, 464, 464, 508, 508, 518, 518, 531, 531, 540, 540, 542, 542, 551, 551, 570, 570, 592, 592, 614, 614, 642, 642, 665, 665, 679, 679, 714, 714, 718, 718], "M": [120, 125, 125, 126, 129, 129, 133, 137, 165, 165, 168, 169, 174, 180, 180, 181, 204, 207, 207, 211, 222, 222, 222, 234, 245, 255, 257, 257, 262, 262, 263, 284, 319, 324, 332, 332, 338, 347, 360, 360, 373, 373, 384, 391, 414, 419, 419, 421, 421, 422, 430, 430, 467, 487, 488, 488, 511, 520, 520, 531, 531, 531, 535, 547, 548, 552, 558, 564, 564, 580, 580, 593, 611, 611, 612, 650, 671, 673, 673, 676, 697, 707, 707, 719], "A": [126, 126, 126, 126, 136, 136, 140, 140, 162, 162, 165, 165, 174, 174, 178, 178, 190, 190, 192, 192, 236, 236, 242, 242, 255, 255, 256, 256, 261, 261, 276, 276, 314, 314, 339, 339, 345, 345, 356, 356, 377, 377, 389, 389, 404, 404, 409, 409, 430, 430, 439, 439, 463, 463, 505, 505, 505, 505, 522, 522, 535, 535, 539, 539, 552, 552, 553, 553, 578, 578, 584, 584, 606, 606, 641, 641, 674, 674, 676, 676, 700, 700, 715, 715]}, "dispersion_cm-1": {"(ζ, 0, 0)": {"ζ = 0": [0, 0, 0, 126, 127, 128, 134, 161, 161, 167, 167, 167, 169, 170, 175, 175, 177, 180, 180, 183, 209, 209, 226, 229, 230, 235, 240, 266, 274, 276, 312, 314, 324, 329, 333, 334, 348, 348, 361, 365, 370, 393, 393, 393, 403, 404, 405, 413, 419, 432, 432, 442, 445, 454, 456, 477, 492, 505, 513, 522, 532, 532, 539, 540, 540, 543, 553, 557, 560, 568, 600, 613, 616, 617, 619, 627, 659, 673, 674, 677, 707, 712, 718, 727], "ζ = 1/4*": [43, 58, 101, 121, 129, 132, 139, 155, 157, 158, 162, 165, 168, 169, 176, 180, 181, 183, 186, 194, 197, 205, 218, 231, 240, 242, 259, 262, 273, 277, 309, 316, 320, 323, 326, 339, 349, 350, 357, 368, 376, 385, 395, 396, 397, 399, 408, 415, 418, 433, 438, 443, 449, 454, 465, 476, 497, 513, 513, 523, 527, 528, 535, 537, 539, 549, 556, 558, 559, 573, 593, 604, 607, 620, 636, 636, 654, 666, 679, 686, 706, 714, 715, 725], "ζ = 1/2": [84, 90, 102, 119, 134, 138, 142, 146, 156, 158, 164, 164, 165, 175, 178, 181, 185, 185, 192, 199, 200, 202, 222, 232, 235, 241, 252, 278, 281, 290, 301, 306, 309, 310, 327, 348, 349, 357, 358, 374, 374, 379, 388, 388, 396, 398, 414, 416, 425, 433, 438, 446, 447, 449, 472, 484, 504, 510, 519, 521, 524, 530, 533, 535, 541, 543, 558, 561, 566, 573, 582, 594, 610, 630, 644, 644, 648, 652, 684, 695, 708, 709, 717, 720]}, "(ζ, ζ, 0)": {"ζ = 0": [0, 0, 0, 126, 127, 128, 134, 161, 161, 167, 167, 167, 169, 170, 175, 175, 177, 180, 180, 183, 209, 209, 226, 229, 230, 235, 240, 266, 274, 276, 312, 314, 324, 329, 333, 334, 348, 348, 361, 365, 370, 393, 393, 393, 403, 404, 405, 413, 419, 432, 432, 442, 445, 454, 456, 477, 492, 505, 513, 522, 532, 532, 539, 540, 540, 543, 553, 557, 560, 568, 600, 613, 616, 617, 619, 627, 659, 673, 674, 677, 707, 712, 718, 727], "ζ = 1/4*": [78, 82, 129, 130, 133, 133, 134, 146, 150, 163, 163, 165, 172, 175, 176, 179, 183, 185, 187, 193, 199, 200, 227, 236, 246, 246, 254, 264, 266, 274, 308, 311, 319, 319, 324, 342, 343, 353, 357, 368, 377, 377, 391, 394, 401, 406, 408, 411, 420, 435, 438, 442, 449, 472, 477, 479, 500, 507, 518, 521, 523, 527, 537, 543, 545, 547, 554, 557, 564, 582, 592, 595, 605, 614, 639, 646, 646, 676, 677, 677, 707, 708, 715, 722], "ζ = 1/2": [120, 125, 125, 126, 129, 129, 133, 137, 165, 165, 168, 169, 174, 180, 180, 181, 204, 207, 207, 211, 222, 222, 222, 234, 245, 255, 257, 257, 262, 262, 263, 284, 319, 324, 332, 332, 338, 347, 360, 360, 373, 373, 384, 391, 414, 419, 419, 421, 421, 422, 430, 430, 467, 487, 488, 488, 511, 520, 520, 531, 531, 531, 535, 547, 548, 552, 558, 564, 564, 580, 580, 593, 611, 611, 612, 650, 671, 673, 673, 676, 697, 707, 707, 719]}, "(0, 0, ζ)": {"ζ = 0": [0, 0, 0, 126, 127, 128, 134, 161, 161, 167, 167, 167, 170, 170, 175, 177, 177, 180, 180, 181, 209, 209, 226, 229, 229, 235, 240, 266, 274, 276, 312, 312, 324, 324, 329, 342, 348, 348, 361, 365, 370, 393, 393, 393, 403, 403, 405, 419, 431, 432, 432, 445, 453, 456, 456, 477, 488, 505, 505, 513, 522, 532, 532, 540, 543, 553, 557, 557, 560, 600, 600, 606, 613, 617, 617, 627, 659, 662, 674, 674, 707, 707, 718, 727], "ζ = 1/4*": [42, 42, 65, 108, 110, 137, 143, 157, 160, 163, 167, 168, 170, 173, 174, 179, 180, 181, 183, 183, 194, 196, 218, 221, 223, 240, 251, 254, 286, 294, 310, 317, 321, 326, 327, 340, 343, 356, 363, 370, 372, 388, 391, 395, 399, 400, 412, 419, 431, 434, 437, 445, 445, 453, 464, 473, 486, 495, 509, 516, 520, 533, 534, 541, 545, 555, 555, 560, 561, 586, 601, 605, 606, 611, 630, 634, 662, 665, 669, 676, 704, 715, 716, 725], "ζ = 1/2": [79, 79, 79, 79, 127, 127, 147, 147, 152, 152, 161, 161, 176, 176, 178, 178, 182, 182, 187, 187, 195, 195, 199, 199, 233, 233, 256, 256, 301, 301, 311, 311, 319, 319, 341, 341, 343, 343, 374, 374, 384, 384, 387, 387, 399, 399, 418, 418, 433, 433, 440, 440, 448, 448, 468, 468, 487, 487, 511, 511, 530, 530, 536, 536, 557, 557, 561, 561, 562, 562, 603, 603, 607, 607, 636, 636, 669, 669, 670, 670, 710, 710, 721, 721]}}, "density_of_states": {"bin_width_cm-1": 40, "percent_of_modes": [0, 1, 3, 7, 12, 6, 5, 5, 6, 8, 7, 5, 5, 10, 5, 4, 5, 5, 1]}, "mean_frequency_cm-1": 385, "mean_frequency_by_element_cm-1": {"Zn": 190, "Ni": 245, "Ge": 283, "O": 494}, "debye_temperature_of_the_mean_frequency_K": 738, "widest_gap_cm-1": 0, "zero_point_energy_meV_per_atom": 71.6, "vibrational_free_energy_meV_per_atom": {"50 K": 71, "100 K": 71, "200 K": 64, "298 K": 50, "600 K": -27, "1000 K": -185}, "vibrational_entropy_J_per_K_mol_atoms": {"50 K": 0.6, "100 K": 3.3, "200 K": 10.2, "298 K": 16.7, "600 K": 31.5, "1000 K": 43.5}, "isochoric_heat_capacity_J_per_K_mol_atoms": {"50 K": 1.8, "100 K": 6.3, "200 K": 14.1, "298 K": 18.5, "600 K": 22.9, "1000 K": 24.2}, "isochoric_specific_heat_at_298_K_J_per_g_K": 0.496, "mean_on_site_force_constant_N_per_m": {"Zn": 169, "Ni": 242, "Ge": 427, "O": 249}, "rms_displacement_along_one_axis_at_298_K_Å": {"Zn": 0.07, "Ni": 0.062, "Ge": 0.056, "O": 0.067}, "rms_displacement_along_one_axis_at_0_K_Å": {"Zn": 0.04, "Ni": 0.037, "Ge": 0.033, "O": 0.05}, "rms_displacement_by_axis_at_298_K_Å": {"Zn": {"c": 0.072, "perpendicular to c": 0.069}, "Ni": {"c": 0.064, "perpendicular to c": 0.062}, "Ge": {"c": 0.057, "perpendicular to c": 0.056}, "O": {"c": 0.068, "perpendicular to c": 0.066}}}, "ground_state": {"method": "r²SCAN+U", "program": "dft", "energy_above_hull_meV_per_atom": 0, "magnetic_order": "antiferromagnetic"}, "notes_on_the_results": {"notes": ["The optical frequencies at Γ are without the shift of the longitudinal modes, which takes none above the highest.", "The zone's boundary is listed only where a wave doubles the cell. The softest mode there has 31% of its kinetic energy on Zn, 29% on Ge, 21% on O and 19% on Ni, and moves the atoms mostly perpendicular to c.", "The spectrum has no gap wider than 6 cm⁻¹.", "The forces are those of its calculated antiferromagnetic order at 0 K."]}, "run_times": {"this_property": ["r²SCAN+U single point, 21 runs (56 atoms, 32 k-points, spin-polarised): 73 s to 14 min each on 4 vCPUs, summing to 88 min.", "r²SCAN+U single point, 64 runs (spin-polarised): from 24 s (56 atoms, 32 k-points) to 2.9 min (112 atoms, 16 k-points) on 16 vCPUs, summing to 81 min.", "r²SCAN+U single point, 16 runs (spin-polarised): from 4 s to 6 s (both of those: 56 atoms, 32 k-points) on one H100 GPU, summing to 90 s.", "PBEsol+U single point, 2 runs (56 atoms, spin-polarised): 29 s (3×3×3 k-mesh) and 95 s (5×5×5 k-mesh) on 4 vCPUs (AMD EPYC 9R45).", "PBEsol+U relaxation (56 atoms, 3×3×3 k-mesh, spin-polarised, 5 steps): 63 s on 4 vCPUs (AMD EPYC 9R45).", "PBEsol+U single point with band energies, 2 runs (56 atoms, 5×5×5 k-mesh, spin-polarised): 80 s (bands at 27 k-points) and 1.7 min (bands at 52 k-points) on 16 vCPUs (AMD EPYC).", "PBEsol+U single point with band energies, 2 runs (56 atoms, 5×5×5 k-mesh, spin-polarised): 2.8 min (bands at 28 k-points) and 3.0 min (bands at 27 k-points) on 4 vCPUs (Intel Xeon 6975P-C).", "PBEsol+U DFPT permittivity and Born charges with their ground state (56 atoms, 36 k-points, 4×4×4 k-mesh for the field's response in a reduced basis, spin-polarised): 14 min on 32 vCPUs (AMD EPYC).", "phonopy, phonon spectrum and thermal properties from given force constants (28 atoms): 8 s on 4 vCPUs (Intel Xeon).", "phonopy, phonon density of states from given force constants (28 atoms): 3 s on 4 vCPUs (AMD EPYC).", "phonopy, phonon dispersion from given force constants (28 atoms): 3 s on 4 vCPUs (Intel Xeon).", "Together these used 37 vCPU-hours and 90 s of an H100."]}}